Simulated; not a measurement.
{"formula": "Y3Al5O12", "space_group": "Ia-3d", "property": "relaxed structure and ground state", "method": {"name": "HSE06", "program": "VASP 6.6.1", "in_general": "The crystal is relaxed with density functional theory in VASP, a plane-wave PAW code, using HSE06, a hybrid functional with a quarter of exact exchange at short range, with spin. DFT starts from a learned potential's guess (PET-MAD or PET-OMat) where that lies near the starting structure, and from the starting structure too where the guess goes far. A few collinear magnetic orders are tried wherever a moment survives, and the relaxation keeps the starting symmetry unless such an order lowers it. All this is at 0 K, for perfectly ordered crystals, without zero-point energy, spin–orbit coupling, a Hubbard U or long-range dispersion forces. VASP gives the energies, forces and stresses, and our own optimiser moves the atoms and the cell, with the stress corrected for the finite cutoff."}, "structure": {"cell": {"a": 11.992}, "sites": [["Y", "24c", 0.125, 0, 0.25], ["Al", "16a", 0, 0, 0], ["Al", "24d", 0.375, 0, 0.25], ["O", "96h", 0.0304, 0.0504, 0.6491]], "relaxed_in": "HSE06", "starting_structure": "a measured one from the Crystallography Open Database", "before_relaxation": {"space_group": "Ia-3d", "cell": {"a": 12}, "sites": [["Y", "24c", 0.125, 0, 0.25], ["Al", "16a", 0, 0, 0], ["Al", "24d", 0.375, 0, 0.25], ["O", "96h", 0.0303, 0.0506, 0.6488]]}}, "values": {"volume_Å3_per_atom": 10.78, "density_g_per_cm3": 4.57, "formation_energy_eV_per_atom": -3.42, "magnetic_order": "none"}, "measured": ["Measured at an unlisted temperature: a = 12.000 Å (Dobrzycki et al., Inorganic Chemistry, 2004; COD 4312143). The relaxed volume is 0.2% smaller. In the measured cell, the relaxed fractional coordinates put every atom within 0.01 Å of its measured place."], "notes_on_the_results": {"notes": ["Relaxed Y₃Al₅O₁₂: space group Ia-3d, 80 atoms in the primitive cell, 10.78 Å³ per atom, 4.57 g/cm³", "Neighbours: Y has 8 O (4 at 2.30 and 4 at 2.44 Å). Al1 has 6 O at 1.92 Å [AlO₆ octahedron, angles 87 to 93°]. Al2 has 4 O at 1.77 Å [AlO₄ tetrahedron, angles 100 to 114°]. O has 2 Al at 1.77 and 1.92 Å (131° apart) and 2 Y at 2.30 and 2.44 Å. The shortest Y–Al distance is 3.00 Å, Al–Al 3.35 Å and Y–Y 3.67 Å.", "Formation energy: −3.420 eV per atom, from hcp Y (space group P6_3/mmc, ferromagnetic in the lowest state that our search found in HSE06, unlike the real metal; the moments lower it by about 50 meV per atom), fcc Al (space group Fm-3m) and O₂ molecules.", "Magnetism: no moments.", "r²SCAN had relaxed the crystal to 10.82 Å³ per atom.", "Band gap (HSE06): no result, since the search for the band edges couldn't be completed."]}, "run_times": {"this_calculation": ["The learned potential PET-MAD, first guess at the structure, which DFT may not use (80 atoms): 15 s on 4 vCPUs (AMD EPYC).", "VASP, r²SCAN single point (80 atoms, 2×2×2 k-mesh, spin-polarised, light settings): 46 min on 4 vCPUs (AMD EPYC).", "VASP, r²SCAN single point, 3 runs (80 atoms): from 5.7 min (1 k-point) to 12 min (3×3×3 k-mesh) on 16 vCPUs, summing to 26 min.", "The learned potential PET-OMat, finite-difference Hessian to precondition DFT's relaxation, 2 runs (80 atoms): 15 to 18 s each on 4 vCPUs (AMD EPYC).", "VASP, r²SCAN relaxation (80 atoms, 2×2×2 k-mesh, 2 steps): 17 min on 16 vCPUs (AMD EPYC).", "VASP, HSE06 relaxation (80 atoms, 1 k-point, 3 steps): 40 min on 32 vCPUs (AMD EPYC).", "VASP, r²SCAN single point with band energies (80 atoms, 3×3×3 k-mesh, bands at 10 k-points): 26 min on 16 vCPUs (AMD EPYC).", "Together these used 43 vCPU-hours."]}}